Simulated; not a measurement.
{"what": "Modifying a surface, as before an etch: added F, on bare GaAs(110)", "coverage": "6 F atoms in the cell, which is 4.4 per nm², or 1 for each (1×1) cell of the unreconstructed face", "series": "The coverage changes, through 2, 4, 6, 8, 12, 16, 18, 24 and 30 in the cell.", "method": "Plane-wave PAW DFT in our DFT code, with a smooth cutoff centred on 570 eV, a Γ-centred 3×3 mesh, a dipole correction, and Gaussian smearing of 0.02 eV, extrapolated to zero. Slabs and gases were relaxed in r²SCAN+rVV10. RPBE, rev-vdW-DF2 and HSE06 are single points on the r²SCAN+rVV10 structures and lattice, and of those only rev-vdW-DF2 has dispersion. The cell keeps the untreated lattice, so a modified layer can be strained. Energies have no zero-point, thermal or spin–orbit terms, and none is a barrier. Each slab's energy had a search for lower electronic states, spin-polarised ones included (a lighter one in HSE06). Each gas is the lowest of a few shapes, in each functional's own lowest spin, which needn't be the measured ground state.", "starting_surface": "Ga₃₀As₃₀, over 135.3 Å². The slab was cut from the bulk crystal, with 5 atomic layers and a bare, relaxed back. The lowest 2 are held.", "search": "Basin hopping with short anneals, on the learned potentials PET-MAD-XS and PET-MAD-S (1.6), which have no spin, tried 8,383 structures, with the added atoms on the surface, in its bonds and beneath it. From the lowest, 200 more were tried on another learned potential. The lowest structures on like materials, at a neighbouring coverage (after a further search) and with other added elements were also tried here, first on a learned potential. The structure shown was missed by this coverage's own search, and made from the lowest with another element in the added one's place. The surface's own atoms could move, but none was added or lost. A structure didn't count if a molecule had come off, if two like added atoms had bonded, if one lay among the held atoms, or if it stood over 6 Å above the starting top. DFT calculated 24 of them and relaxed 16, with PET-MAD-S choosing the optimiser's steps. The lowest in this cell needn't be the real surface's form, nor one that it can reach.", "known_errors": "This kind's check against measurements passed for structures, and missed for energies and levels. In r²SCAN+rVV10, 25 bond lengths of adatoms on metals, Si and Ge were off by a mean 1.3% (0.03 Å), and the commonest site was right in all 30 layers, though for I on Ni(100) the lowest structure was a rebuilt one, and not the measured overlayer. It overbound H, O, Cl and I on metals by a mean 12% of the bond to the free atom (0.41 eV in 14 cases, against a mark of 8%), and by 28% in the four with a halogen. On those 14, rev-vdW-DF2 erred by 12% and RPBE by 5%. They take the lowest calculated coverage, which can be below the measured one. In r²SCAN+rVV10, eight changes of a work function, ionisation energy or electron affinity were off by a mean 38% (0.51 eV, against a mark of 25%), and 11 of 12 measured signs were right. The largest error was 87% (2.6 eV), for O on diamond, where the search found a rebuilt layer that the real surface needn't have. No binding energy was checked on a semiconductor. Against nine measured enthalpies of reactions among main-group gases, the bare electronic energies were off by a mean 2% (0.16 eV) in r²SCAN+rVV10, 8% in RPBE, 5% in rev-vdW-DF2 and 2% in HSE06. Against four of tungsten's fluorides, which also lack spin–orbit coupling, r²SCAN+rVV10 overbound by a mean 7% (0.9 eV). Removal energies haven't been checked against measurements, and aren't etch rates. They can jump by several eV between coverages, with how well the hole heals. Of about 1,600 whose remaining atoms another calculation also reached, a fifth were over 10% lower with the rest in its lowest known form. RPBE's removal energies can be far below the others'. In one test each on Si, TiN and HfO₂, relaxing the slabs in RPBE at its own volume raised them by 1, 5 and 19% (up to 0.65 eV), which closed under a fifth of that difference. A second search, twice as hard and from another seed, ended over 0.05 eV a cell above or below the first in 3 of 78 plain overlayers, and in 33 of 76 rebuilt layers. Those 33 differed by a median 3% of the mean reaction energy (0.04 eV), and four by over 10%. On the same structures and one k-point, VASP differed from our DFT code by a mean 0.7% in both 173 reaction energies (0.01 eV) and 100 removal energies (0.03 eV). Lower structures can still have been missed. A rebuilt layer's shift of levels depends on the structure that its search ended in, which all the methods share. In 76 such layers a second search moved it by a mean 22% (0.24 eV) in r²SCAN+rVV10, and by up to 2 eV, with a change of sign. It moved 78 plain overlayers' shifts by a mean 4%, and seven of those by 0.05 to 0.5 eV.", "lowest_structure_in_r²SCAN+rVV10": "Back bonds broken in the cell: 5. Added atoms that lie beneath a neighbour: 0. Atoms other than H, N, O, S and halogens that lie over 1.2 Å from the starting places that they best match: 2 As (up to 3.3 Å) and 1 Ga (up to 3.2 Å; 1 lifted by over 1.5 Å, and at most 1.6). New bonds among the surface's own atoms: 3 As–As and 1 As–Ga.", "reaction_energies_eV (negative is downhill)": [{"reaction": "1/2 F₂(g) → F(surface)", "mean_from_the_starting_surface": {"r²SCAN+rVV10": -3.58, "RPBE": -3.19, "rev-vdW-DF2": -3.39, "HSE06": -3.43}, "methods_on_its_sign": "they agree", "mean_from_4_to_6_in_the_cell": {"r²SCAN+rVV10": -3.46, "RPBE": -3.13, "rev-vdW-DF2": -3.3, "HSE06": -3.33}}, {"reaction": "F(g) → F(surface)", "mean_from_the_starting_surface": {"r²SCAN+rVV10": -4.45, "RPBE": -4.17, "rev-vdW-DF2": -4.57, "HSE06": -4.2}, "methods_on_its_sign": "they agree"}, {"reaction": "HF(g) → F(surface) + 1/2 H₂(g)", "mean_from_the_starting_surface": {"r²SCAN+rVV10": -0.77, "RPBE": -0.5, "rev-vdW-DF2": -0.68, "HSE06": -0.52}, "methods_on_its_sign": "they agree"}], "taking_off_an_atom": {"about": "The energy to take one atom of the surface into the gas, alone or with ligands from within 5 Å. PET-MAD-S ranked up to 12 unlike atoms that have enough within that reach, mostly with only their own and the nearest others, and DFT relaxed what the easiest of those left behind. That had no further search, so each value is an upper bound on its reaction's energy in this cell. A lone atom was taken from a modified site. Bonds and moves are net changes, since a like atom can drop into the hole. Only these products were tried.", "from_this_surface": [{"leaves_as": "GaF(g)", "its_unpaired_electrons_in_r²SCAN+rVV10": 0, "energy_eV": {"r²SCAN+rVV10": 2.94, "RPBE": 1.62, "rev-vdW-DF2": 2.07, "HSE06": 2.53}, "methods_on_the_sign": "they agree", "bonds_cut": {"As–Ga": 3}, "net_bonds_gained_by_the_rest": {"As–As": 1}, "its_ligands": "It had 1 of its 1 ligand already.", "atoms_tried": 10, "largest_move_of_the_rest_Å": 1.4, "with_the_rest_in_its_lowest_known_form": {"about": "Another calculation reached a lower structure of the remaining atoms, by taking GaF₃ off the surface with added F (8 in the cell), in another structure of that surface. Getting there from this one may take several hops, which weren't calculated.", "energy_eV": {"r²SCAN+rVV10": 2.7, "RPBE": 1.87, "rev-vdW-DF2": 2.1, "HSE06": 2.4}}}, {"leaves_as": "GaF₃(g)", "its_unpaired_electrons_in_r²SCAN+rVV10": 0, "energy_eV": {"r²SCAN+rVV10": 3.17, "RPBE": 2.09, "rev-vdW-DF2": 2.62, "HSE06": 2.73}, "methods_on_the_sign": "they agree", "bonds_cut": {"As–Ga": 3, "Ga–F": 2}, "its_ligands": "It had 1 of its 3 ligands, and took 2 from other atoms.", "atoms_tried": 6, "largest_move_of_the_rest_Å": 0.59, "with_the_rest_in_its_lowest_known_form": {"about": "Another calculation reached a lower structure of the remaining atoms, by taking GaF off the surface with added F (4 in the cell). Getting there from this one may take several hops, which weren't calculated.", "energy_eV": {"r²SCAN+rVV10": 2.98, "RPBE": 1.86, "rev-vdW-DF2": 2.55, "HSE06": 2.44}}}, {"leaves_as": "AsF₃(g)", "its_unpaired_electrons_in_r²SCAN+rVV10": 0, "energy_eV": {"r²SCAN+rVV10": 5.43, "RPBE": 3.8, "rev-vdW-DF2": 4.58, "HSE06": 4.8}, "methods_on_the_sign": "they agree", "bonds_cut": {"As–As": 2, "As–Ga": 1, "Ga–F": 5}, "net_bonds_gained_by_the_rest": {"As–Ga": 1, "Ga–Ga": 1}, "its_ligands": "It had none of its 3 ligands, and took 3 from other atoms.", "atoms_tried": 4, "largest_move_of_the_rest_Å": 1.09, "with_the_rest_in_its_lowest_known_form": {"about": "Another calculation reached a lower structure of the remaining atoms, by taking AsF₃ off the surface with added F (6 in the cell), in another structure of that surface. Getting there from this one may take several hops, which weren't calculated.", "energy_eV": {"r²SCAN+rVV10": 4.01, "RPBE": 2.64, "rev-vdW-DF2": 3.36, "HSE06": 3.42}}}], "from_the_starting_surface": [{"leaves_as": "Ga(g)", "its_unpaired_electrons_in_r²SCAN+rVV10": 1, "energy_eV": {"r²SCAN+rVV10": 5.01, "RPBE": 3.89, "rev-vdW-DF2": 4.36, "HSE06": 4.7}, "methods_on_the_sign": "they agree", "bonds_cut": {"As–Ga": 3}, "net_bonds_gained_by_the_rest": {"As–As": 1}, "atoms_tried": 2, "largest_move_of_the_rest_Å": 1.27}]}, "the_modified_layer": {"about": "All in r²SCAN+rVV10, as means over each group. For the surface's own atoms, two numbers are the values before and after the modification. Bonds are judged by distance. A back bond joins two of the starting surface's atoms, other than H and terminal groups, and counts as broken once it's 25% longer or another atom has gone into it. ICOHP (more negative for a stronger covalent bond, and not a bond energy) and the bond order ICOBI come from our DFT code's own, still provisional projection, and compare only between bonds of the same elements. Bader's charges are left out where their basins are in doubt. Löwdin's depend on the projection, and show only trends.", "added_atoms": [{"atoms": "3 F, bonded to 2 Ga", "height_over_those_Å": 0.44, "Bader_charge_e": -0.78, "Löwdin_charge_e": -0.45, "F–Ga": {"length_Å": 1.973, "range_Å": [1.9, 2.07], "ICOHP_eV": -4.1, "ICOBI": 0.4}}, {"atoms": "3 F, bonded to 1 Ga", "height_over_those_Å": 1.5, "Bader_charge_e": -0.73, "Löwdin_charge_e": -0.5, "F–Ga": {"length_Å": 1.757, "ICOHP_eV": -6.75, "ICOBI": 0.68}}], "lowest_and_highest_added_atom_over_the_starting_top_Å": [-0.99, 2.71], "mean_distance_to_the_nearest_like_added_atom_Å": {"F": 3.62}, "the_surface's_atoms": [{"atoms": "5 Ga, bonded to 1 F of the added atoms", "rise_Å": 0.22, "Bader_charge_e": [0.7, 1.05], "change_of_Löwdin_charge_e": 0.28, "back_bonds_an_atom": {"before": 3.4, "kept": 3.0, "broken": 0.4}, "kept_back_bonds": {"to": "As", "length_Å": [2.434, 2.488], "ICOHP_eV": [-5.23, -4.84], "ICOBI": [0.877, 0.796]}}, {"atoms": "1 Ga, bonded to 2 F of the added atoms", "rise_Å": 0.13, "Bader_charge_e": [0.68, 1.23], "change_of_Löwdin_charge_e": 0.44, "back_bonds_an_atom": {"before": 3.0, "kept": 2.0, "broken": 1.0}, "kept_back_bonds": {"to": "As", "length_Å": [2.415, 2.428], "ICOHP_eV": [-5.4, -5.38], "ICOBI": [0.914, 0.882]}}, {"atoms": "1 lifted Ga, bonded to 2 F of the added atoms", "rise_Å": 1.64, "Bader_charge_e": [0.68, 1.35], "change_of_Löwdin_charge_e": 0.54, "back_bonds_an_atom": {"before": 3.0, "kept": 1.0, "broken": 2.0, "new": {"As": 1.0}}, "kept_back_bonds": {"to": "As", "length_Å": [2.417, 2.462], "ICOHP_eV": [-5.55, -5.18], "ICOBI": [0.987, 0.852]}}], "broken_back_bonds_in_the_cell": 5}, "levels_eV": {"about": "The edges are the highest filled and lowest empty levels on the mesh, from the vacuum over the top face. The whole slab's are often states of its untreated back, so the upper half's take only levels with a third or more of their weight above about the starting slab's middle, and can jump by 1 eV or more as a level crosses that share. They are a thin slab's, which may be surface states, and aren't the bulk's ionisation energy or electron affinity.", "edges": {"r²SCAN+rVV10": {"before": {"whole_slab": [-5.17, -4.08], "upper_half": [-5.17, -4.08]}, "after": {"whole_slab": [-6.44, -5.15], "upper_half": [-6.44, -5.14]}}, "HSE06": {"before": {"whole_slab": [-5.33, -3.91], "upper_half": [-5.33, -3.91]}, "after": {"whole_slab": [-6.67, -5.02], "upper_half": [-6.67, -4.97]}}}, "rise_of_the_vacuum_level_over_the_held_atoms'_potential": {"r²SCAN+rVV10": 1.23, "RPBE": 1.21, "rev-vdW-DF2": 1.22, "HSE06": 1.29}}, "other_structures": {"others_that_r²SCAN+rVV10_relaxed_to_within_0.01_to_0.2_eV_a_cell": 0, "some_with_other_sites_or_bonds (which needn't be the next lowest)": [{"r²SCAN+rVV10_energy_above_this_one_eV_a_cell": 0.31, "added_atoms": "4 F bonded to 2 Ga; 2 F bonded to 1 Ga. Broken bonds of the surface's own: 8. New ones: 5."}, {"r²SCAN+rVV10_energy_above_this_one_eV_a_cell": 0.45, "added_atoms": "3 F bonded to 1 Ga; 3 F bonded to 2 Ga. Broken bonds of the surface's own: 8. New ones: 6."}, {"r²SCAN+rVV10_energy_above_this_one_eV_a_cell": 0.62, "added_atoms": "3 F bonded to 1 Ga; 2 F bonded to 2 Ga; 1 F bonded to 1 As and 1 Ga. Broken bonds of the surface's own: 5. New ones: 3."}]}, "structure": {"about": "Relaxed in r²SCAN+rVV10, in Cartesian Å, and without its 36 deepest atoms.", "cell": [[11.98, 0.0, 0.0], [0.0, 11.295, 0.0], [0.0, 0.0, 28.0]], "added": ["F 10.50 9.35 13.17", "F 0.37 4.97 11.74", "F 7.96 4.74 11.62", "F 8.86 10.58 11.23", "F 9.24 1.46 9.49", "F 2.60 1.47 9.47"], "others": ["Ga 10.46 9.43 11.43", "As 2.16 9.73 11.43", "As 5.81 1.41 10.57", "As 6.05 7.48 10.51", "As 0.20 10.84 10.38", "Ga 0.04 5.96 10.32", "As 9.97 7.27 10.31", "Ga 7.87 5.89 10.28", "As 2.06 7.49 10.21", "Ga 3.83 11.20 10.03", "Ga 7.81 0.18 9.92", "Ga 4.14 6.25 9.90", "As 11.97 4.18 8.49", "Ga 5.95 2.73 8.47", "As 4.02 4.31 8.37", "As 7.89 4.30 8.35", "Ga 6.02 8.44 8.24", "Ga 2.06 2.85 8.23", "Ga 9.84 2.87 8.23", "Ga 10.00 8.40 8.17", "As 0.03 9.82 8.16", "As 8.02 9.86 8.13", "As 4.04 9.86 8.02", "Ga 2.05 8.48 7.99"]}, "run_times": ["r²SCAN+rVV10 relaxation of the starting surface in our DFT code, with other functionals' single points (60 atoms): 781 s on 16 vCPUs (AMD EPYC).", "r²SCAN+rVV10 relaxations of a gas in our DFT code, with other functionals' single points, 8 runs (1 to 4 atoms): 29 to 1,851 s each on 8 vCPUs (AMD EPYC, Intel Xeon).", "relaxations with the treatment undone, on the learned potential PET-MAD-S (1.6): 21 s on 16 vCPUs (AMD EPYC 9755).", "r²SCAN+rVV10 relaxations of the surfaces that products leave behind, in our DFT code, with other functionals' single points, 2 runs (59 to 64 atoms): 2,454 to 11,680 s each on 16 vCPUs (AMD EPYC, AMD EPYC 9755).", "HSE06 single points in our DFT code, from r²SCAN+rVV10's states (60 atoms): 89 s on one H200.", "basin hopping on the learned potentials PET-MAD-XS and PET-MAD-S (1.6), 5 runs (66 atoms): 697 to 908 s each on 16 vCPUs (AMD EPYC, Intel Xeon).", "random changes to structures, with no calculation: 4 s on 4 vCPUs (AMD EPYC).", "relaxations with a learned potential, and not DFT, 6 runs (66 atoms): 1 to 34 s each on one shared H100.", "r²SCAN+rVV10 relaxations of a coverage's candidates in our DFT code, with other functionals' single points, 3 runs (66 atoms): 1,688 to 4,554 s each on 16 vCPUs (AMD EPYC, AMD EPYC 9755).", "HSE06 single points in our DFT code, from r²SCAN+rVV10's states (66 atoms): 159 s on one H100.", "a look for atoms to remove, on the learned potential PET-MAD-S (1.6): 41 s on 16 vCPUs (AMD EPYC 9755)."]}